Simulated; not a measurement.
{"formula": "Cu3MgCo4O12", "space_group": "Im-3", "property": "plasma frequency and Fermi velocity", "method": {"name": "r²SCAN+U (U = 3 eV on Cu and 2.3 eV on Co)", "program": "The DFT code and BoltzTraP2 26.3.1", "known_error": "In our tests on 28 metals, its plasma frequencies missed the measured ones by 13% in the median and were mostly too high, most of all in the magnets Fe and FeSn, at 1.7 and 2.6 times the measured."}, "notes": ["BoltzTraP2 interpolated the bands from 216 irreducible k-points. The sums over the Fermi surface are at 300 K, without spin–orbit coupling, averaged over magnetic domains. The plasma frequency is Drude's, unscreened. All electrons are taken to have one mean free path λ, which isn't calculated. Correlations that make electrons heavier are left out.", "These figures depend on the U, and this method can leave a real Mott insulator metallic.", "These are the figures of the magnetic order that is given, and can change much with that order.", "The remaining notes are on the crystal's structure and ground state.", "r²SCAN+U can choose the wrong magnetic order, or give one to a crystal that really has none."], "caution": "The crystal's structure or ground state is in some doubt; see the notes after the results.", "structure": {"cell": {"a": 7.045}, "sites": [["Cu", "6b", 0, 0.5, 0.5], ["Mg", "2a", 0, 0, 0], ["Co", "8c", 0.25, 0.25, 0.25], ["O", "24g", 0, 0.173, 0.3047]], "relaxed_in": "r²SCAN+U (U = 3 eV on Cu and 2.3 eV on Co)", "starting_structure": "a calculated one from the Alexandria database"}, "values": {"plasma_frequency_eV": 1.46, "rms_fermi_velocity_1e5_m_per_s": 1.43, "resistivity_times_mean_free_path_1e-16_ohm_m2": 34.5, "spin_polarisation_of_current_percent": -33}, "ground_state": {"method": "r²SCAN+U", "program": "dft", "energy_above_hull_meV_per_atom": 130, "magnetic_order": "ferrimagnetic"}, "notes_on_the_results": {"notes": ["The mean plasma frequency is 0.85 eV for the majority spin and 1.19 eV for the minority spin, which add in squares. In these sums the two spins have 0.11 and 0.24 states per eV and atom, with root-mean-square velocities of 1.47 and 1.41 × 10⁵ m/s. With one relaxation time, the current's spin polarisation is 33%, in favour of the minority spin.", "The remaining notes are on the crystal's structure and ground state.", "The ground state's Fermi level lies about 0.3 eV below a gap of about 0.5 eV, with 1 hole between them for every 20 atoms.", "The crystal comes out as a metal with its U, which suits insulators: a U favours moments, and an order of charges or orbitals that would open a gap can be missed."]}, "run_times": {"this_property": ["r²SCAN+U single point with band energies, 3 runs (20 atoms, 500 k-points, spin-polarised): from 20 s (bands at 89 k-points) to 54 s (bands at 320 k-points) on 16 vCPUs, summing to 1.7 min.", "BoltzTraP2, band interpolation and Boltzmann transport, 2 runs (20 atoms, 11 bands): 6 s (89 irreducible k-points) and 6 s (216 irreducible k-points) on 4 vCPUs (AMD EPYC).", "Together these used 28 vCPU-minutes."]}}